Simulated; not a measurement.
{"formula": "Gd2HfO5", "space_group": "Pnma", "property": "shifts of the vibrations at Γ with pressure", "method": {"name": "harmonic modes at Γ, from force constants by displacements in r²SCAN, in cells with 2% less and more volume, with the shape and atoms relaxed, in the same magnetic order", "program": "The DFT code, with our own scripts for the modes and their slopes", "known_error": "We haven't tested a magnet's slopes against measurement, but in 14 insulators without moments, half of 62 measured slopes, all under 10 cm⁻¹ per GPa, were met within 0.4."}, "notes": ["A Grüneisen parameter is −d ln ν/d ln V, and a slope is that times the frequency over the bulk modulus, both at zero pressure and 0 K.", "In our tests, two codes' Grüneisen parameters differed by up to 0.15 for lines above 170 cm⁻¹, and mostly by up to 0.4 for those from 90 to 150, and none under 90 was compared. For a line near 90 cm⁻¹ that pressure softens fast, they were −5.9 and −4.4.", "Polar modes are taken at their transverse frequencies.", "The values leave out spin–orbit coupling.", "The remaining notes are on the crystal's structure and ground state.", "The gap in r²SCAN is typically 20 to 30% too narrow, by our tests.", "r²SCAN can choose the wrong magnetic order, or give one to a crystal that really has none."], "caution": "The crystal's structure or ground state is in some doubt; see the notes after the results.", "structure": {"cell": {"a": 10.725, "b": 3.777, "c": 11.619}, "sites": [["Gd", "4c", 0.1239, 0.25, 0.2257], ["Gd", "4c", 0.131, 0.25, 0.5606], ["Hf", "4c", 0.1657, 0.25, 0.8884], ["O", "4c", 0.2325, 0.25, 0.0522], ["O", "4c", 0.2472, 0.25, 0.7331], ["O", "4c", 0.2635, 0.25, 0.3905], ["O", "4c", 0.4902, 0.25, 0.6509], ["O", "4c", 0.4988, 0.25, 0.1049]], "relaxed_in": "r²SCAN", "starting_structure": "a calculated one from the Alexandria database"}, "values": {"highest_mode_slope_cm-1_per_GPa": 3.2, "highest_mode_gruneisen_parameter": 0.56, "least_gruneisen_parameter_of_modes_from_50_cm-1": -1.4, "modes": [{"frequency_cm-1": 55, "symmetry": "Ag", "allowed_in": "Raman", "gruneisen_parameter": -0.1, "slope_cm-1_per_GPa": -0.1, "kinetic_energy_and_motion": "Hf 52%, Gd 36%"}, {"frequency_cm-1": 66, "symmetry": "Ag", "allowed_in": "Raman", "gruneisen_parameter": 2.0, "slope_cm-1_per_GPa": 1.0, "kinetic_energy_and_motion": "Gd 62%, Hf 27%"}, {"frequency_cm-1": 66, "symmetry": "B3g", "allowed_in": "Raman", "gruneisen_parameter": 0.8, "slope_cm-1_per_GPa": 0.4, "kinetic_energy_and_motion": "Gd 48%, Hf 43%"}, {"frequency_cm-1": 71, "symmetry": "B1g", "allowed_in": "Raman", "gruneisen_parameter": 0.1, "slope_cm-1_per_GPa": 0.0, "kinetic_energy_and_motion": "Hf 52%, Gd 40%"}, {"frequency_cm-1": 72, "symmetry": "B2g", "allowed_in": "Raman", "gruneisen_parameter": -1.4, "slope_cm-1_per_GPa": -0.8, "kinetic_energy_and_motion": "Gd 49%, Hf 31%, O 19%"}, {"frequency_cm-1": 75, "symmetry": "Au", "allowed_in": "neither Raman nor infrared", "gruneisen_parameter": 1.0, "slope_cm-1_per_GPa": 0.6, "kinetic_energy_and_motion": "Gd 68%, Hf 26%"}, {"frequency_cm-1": 78, "symmetry": "B1u", "allowed_in": "infrared", "gruneisen_parameter": 1.5, "slope_cm-1_per_GPa": 0.9, "kinetic_energy_and_motion": "Gd 75%, Hf 16%"}, {"frequency_cm-1": 93, "symmetry": "Au", "allowed_in": "neither Raman nor infrared", "gruneisen_parameter": 0.5, "slope_cm-1_per_GPa": 0.4, "kinetic_energy_and_motion": "Gd 84%"}, {"frequency_cm-1": 95, "symmetry": "B3u", "allowed_in": "infrared", "gruneisen_parameter": 1.2, "slope_cm-1_per_GPa": 0.9, "kinetic_energy_and_motion": "Gd 80%"}, {"frequency_cm-1": 97, "symmetry": "B1g", "allowed_in": "Raman", "gruneisen_parameter": 1.4, "slope_cm-1_per_GPa": 1.1, "kinetic_energy_and_motion": "Gd 92%"}, {"frequency_cm-1": 98, "symmetry": "B2u", "allowed_in": "infrared", "gruneisen_parameter": 1.5, "slope_cm-1_per_GPa": 1.1, "kinetic_energy_and_motion": "Gd 81%, Hf 15%"}, {"frequency_cm-1": 99, "symmetry": "Ag", "allowed_in": "Raman", "gruneisen_parameter": 1.4, "slope_cm-1_per_GPa": 1.1, "kinetic_energy_and_motion": "Gd 82%"}, {"frequency_cm-1": 101, "symmetry": "B3u", "allowed_in": "infrared", "gruneisen_parameter": 1.2, "slope_cm-1_per_GPa": 1.0, "kinetic_energy_and_motion": "Gd 57%, Hf 30%"}, {"frequency_cm-1": 103, "symmetry": "B3g", "allowed_in": "Raman", "gruneisen_parameter": 0.7, "slope_cm-1_per_GPa": 0.6, "kinetic_energy_and_motion": "Gd 82%"}, {"frequency_cm-1": 105, "symmetry": "B1u", "allowed_in": "infrared", "gruneisen_parameter": -0.1, "slope_cm-1_per_GPa": -0.1, "kinetic_energy_and_motion": "Gd 54%, Hf 30%, O 17%"}, {"frequency_cm-1": 106, "symmetry": "Au", "allowed_in": "neither Raman nor infrared", "gruneisen_parameter": 1.0, "slope_cm-1_per_GPa": 0.8, "kinetic_energy_and_motion": "Hf 55%, Gd 37%"}, {"frequency_cm-1": 110, "symmetry": "B2g", "allowed_in": "Raman", "gruneisen_parameter": 0.9, "slope_cm-1_per_GPa": 0.8, "kinetic_energy_and_motion": "Gd 61%, Hf 25%"}, {"frequency_cm-1": 113, "symmetry": "B3g", "allowed_in": "Raman", "gruneisen_parameter": 1.8, "slope_cm-1_per_GPa": 1.6, "kinetic_energy_and_motion": "Gd 63%, Hf 35%"}, {"frequency_cm-1": 119, "symmetry": "B2u", "allowed_in": "infrared", "gruneisen_parameter": 0.8, "slope_cm-1_per_GPa": 0.7, "kinetic_energy_and_motion": "Gd 53%, Hf 45%"}, {"frequency_cm-1": 124, "symmetry": "B1g", "allowed_in": "Raman", "gruneisen_parameter": 1.6, "slope_cm-1_per_GPa": 1.5, "kinetic_energy_and_motion": "Gd 63%, Hf 35%"}, {"frequency_cm-1": 124, "symmetry": "B3u", "allowed_in": "infrared", "gruneisen_parameter": 2.0, "slope_cm-1_per_GPa": 1.9, "kinetic_energy_and_motion": "Gd 65%, Hf 22%"}, {"frequency_cm-1": 126, "symmetry": "B2g", "allowed_in": "Raman", "gruneisen_parameter": 2.0, "slope_cm-1_per_GPa": 1.9, "kinetic_energy_and_motion": "Gd 81%, Hf 16%"}, {"frequency_cm-1": 143, "symmetry": "B2g", "allowed_in": "Raman", "gruneisen_parameter": 1.1, "slope_cm-1_per_GPa": 1.2, "kinetic_energy_and_motion": "Gd 52%, Hf 38%"}, {"frequency_cm-1": 144, "symmetry": "Ag", "allowed_in": "Raman", "gruneisen_parameter": 1.0, "slope_cm-1_per_GPa": 1.1, "kinetic_energy_and_motion": "Gd 46%, Hf 30%, O 24%"}, {"frequency_cm-1": 150, "symmetry": "B1u", "allowed_in": "infrared", "gruneisen_parameter": 1.6, "slope_cm-1_per_GPa": 1.8, "kinetic_energy_and_motion": "Gd 67%, O 21%"}, {"frequency_cm-1": 160, "symmetry": "Ag", "allowed_in": "Raman", "gruneisen_parameter": 2.1, "slope_cm-1_per_GPa": 2.6, "kinetic_energy_and_motion": "Gd 70%, Hf 20%"}, {"frequency_cm-1": 163, "symmetry": "B3u", "allowed_in": "infrared", "gruneisen_parameter": 2.6, "slope_cm-1_per_GPa": 3.3, "kinetic_energy_and_motion": "Gd 61%, Hf 29%"}, {"frequency_cm-1": 165, "symmetry": "B1u", "allowed_in": "infrared", "gruneisen_parameter": 1.1, "slope_cm-1_per_GPa": 1.4, "kinetic_energy_and_motion": "Gd 54%, Hf 38%"}, {"frequency_cm-1": 174, "symmetry": "B2g", "allowed_in": "Raman", "gruneisen_parameter": 1.43, "slope_cm-1_per_GPa": 1.9, "kinetic_energy_and_motion": "Gd 63%, Hf 29%"}, {"frequency_cm-1": 176, "symmetry": "B2g", "allowed_in": "Raman", "gruneisen_parameter": 1.55, "slope_cm-1_per_GPa": 2.1, "kinetic_energy_and_motion": "Gd 62%, Hf 28%"}, {"frequency_cm-1": 179, "symmetry": "B1u", "allowed_in": "infrared", "gruneisen_parameter": 1.48, "slope_cm-1_per_GPa": 2.0, "kinetic_energy_and_motion": "Gd 43%, Hf 37%, O 20%"}, {"frequency_cm-1": 179, "symmetry": "B3u", "allowed_in": "infrared", "gruneisen_parameter": 0.58, "slope_cm-1_per_GPa": 0.8, "kinetic_energy_and_motion": "Gd 47%, Hf 33%, O 20%"}, {"frequency_cm-1": 192, "symmetry": "B1u", "allowed_in": "infrared", "gruneisen_parameter": 0.7, "slope_cm-1_per_GPa": 1.0, "kinetic_energy_and_motion": "O 68%, Gd 32%"}, {"frequency_cm-1": 203, "symmetry": "Ag", "allowed_in": "Raman", "gruneisen_parameter": 1.29, "slope_cm-1_per_GPa": 2.0, "kinetic_energy_and_motion": "Gd 76%, Hf 18%"}, {"frequency_cm-1": 207, "symmetry": "B3u", "allowed_in": "infrared", "gruneisen_parameter": 0.88, "slope_cm-1_per_GPa": 1.4, "kinetic_energy_and_motion": "O 73%, Gd 17%"}, {"frequency_cm-1": 225, "symmetry": "Ag", "allowed_in": "Raman", "gruneisen_parameter": 3.4, "slope_cm-1_per_GPa": 5.9, "kinetic_energy_and_motion": "O 81%"}, {"frequency_cm-1": 229, "symmetry": "B2u", "allowed_in": "infrared", "gruneisen_parameter": 2.22, "slope_cm-1_per_GPa": 4.0, "kinetic_energy_and_motion": "O 92%"}, {"frequency_cm-1": 230, "symmetry": "B2g", "allowed_in": "Raman", "gruneisen_parameter": 1.03, "slope_cm-1_per_GPa": 1.8, "kinetic_energy_and_motion": "O 79%, Gd 17%"}, {"frequency_cm-1": 234, "symmetry": "Au", "allowed_in": "neither Raman nor infrared", "gruneisen_parameter": 2.23, "slope_cm-1_per_GPa": 4.1, "kinetic_energy_and_motion": "O 94%"}, {"frequency_cm-1": 256, "symmetry": "B3g", "allowed_in": "Raman", "gruneisen_parameter": 1.83, "slope_cm-1_per_GPa": 3.6, "kinetic_energy_and_motion": "O 95%"}, {"frequency_cm-1": 257, "symmetry": "Au", "allowed_in": "neither Raman nor infrared", "gruneisen_parameter": 1.48, "slope_cm-1_per_GPa": 3.0, "kinetic_energy_and_motion": "O 96%"}, {"frequency_cm-1": 258, "symmetry": "B1g", "allowed_in": "Raman", "gruneisen_parameter": 1.66, "slope_cm-1_per_GPa": 3.3, "kinetic_energy_and_motion": "O 97%"}, {"frequency_cm-1": 265, "symmetry": "Ag", "allowed_in": "Raman", "gruneisen_parameter": 1.37, "slope_cm-1_per_GPa": 2.8, "kinetic_energy_and_motion": "O 89%"}, {"frequency_cm-1": 266, "symmetry": "B2u", "allowed_in": "infrared", "gruneisen_parameter": 1.35, "slope_cm-1_per_GPa": 2.8, "kinetic_energy_and_motion": "O 98%"}, {"frequency_cm-1": 272, "symmetry": "B1u", "allowed_in": "infrared", "gruneisen_parameter": 1.86, "slope_cm-1_per_GPa": 3.9, "kinetic_energy_and_motion": "O 89%"}, {"frequency_cm-1": 273, "symmetry": "B2g", "allowed_in": "Raman", "gruneisen_parameter": 2.6, "slope_cm-1_per_GPa": 5.5, "kinetic_energy_and_motion": "O 95%"}, {"frequency_cm-1": 278, "symmetry": "B3g", "allowed_in": "Raman", "gruneisen_parameter": 1.33, "slope_cm-1_per_GPa": 2.9, "kinetic_energy_and_motion": "O 98%"}, {"frequency_cm-1": 279, "symmetry": "B3u", "allowed_in": "infrared", "gruneisen_parameter": 2.43, "slope_cm-1_per_GPa": 5.3, "kinetic_energy_and_motion": "O 93%"}, {"frequency_cm-1": 289, "symmetry": "B1g", "allowed_in": "Raman", "gruneisen_parameter": 1.13, "slope_cm-1_per_GPa": 2.5, "kinetic_energy_and_motion": "O 99%"}, {"frequency_cm-1": 306, "symmetry": "B3u", "allowed_in": "infrared", "gruneisen_parameter": 1.12, "slope_cm-1_per_GPa": 2.7, "kinetic_energy_and_motion": "O 89%"}, {"frequency_cm-1": 330, "symmetry": "B2u", "allowed_in": "infrared", "gruneisen_parameter": 1.83, "slope_cm-1_per_GPa": 4.7, "kinetic_energy_and_motion": "O 94%"}, {"frequency_cm-1": 331, "symmetry": "B1u", "allowed_in": "infrared", "gruneisen_parameter": 2.1, "slope_cm-1_per_GPa": 5.4, "kinetic_energy_and_motion": "O 98%"}, {"frequency_cm-1": 344, "symmetry": "B3g", "allowed_in": "Raman", "gruneisen_parameter": 1.57, "slope_cm-1_per_GPa": 4.2, "kinetic_energy_and_motion": "O 95%"}, {"frequency_cm-1": 348, "symmetry": "B3u", "allowed_in": "infrared", "gruneisen_parameter": 1.19, "slope_cm-1_per_GPa": 3.2, "kinetic_energy_and_motion": "O 98%"}, {"frequency_cm-1": 350, "symmetry": "B1u", "allowed_in": "infrared", "gruneisen_parameter": 1.84, "slope_cm-1_per_GPa": 5.0, "kinetic_energy_and_motion": "O 89%"}, {"frequency_cm-1": 351, "symmetry": "Ag", "allowed_in": "Raman", "gruneisen_parameter": 0.94, "slope_cm-1_per_GPa": 2.6, "kinetic_energy_and_motion": "O 94%"}, {"frequency_cm-1": 353, "symmetry": "B2g", "allowed_in": "Raman", "gruneisen_parameter": 1.19, "slope_cm-1_per_GPa": 3.3, "kinetic_energy_and_motion": "O 96%"}, {"frequency_cm-1": 356, "symmetry": "Ag", "allowed_in": "Raman", "gruneisen_parameter": 1.1, "slope_cm-1_per_GPa": 3.0, "kinetic_energy_and_motion": "O 95%"}, {"frequency_cm-1": 366, "symmetry": "B1u", "allowed_in": "infrared", "gruneisen_parameter": 0.89, "slope_cm-1_per_GPa": 2.5, "kinetic_energy_and_motion": "O 86%"}, {"frequency_cm-1": 369, "symmetry": "Au", "allowed_in": "neither Raman nor infrared", "gruneisen_parameter": 1.89, "slope_cm-1_per_GPa": 5.4, "kinetic_energy_and_motion": "O 98%"}, {"frequency_cm-1": 370, "symmetry": "B2g", "allowed_in": "Raman", "gruneisen_parameter": 1.14, "slope_cm-1_per_GPa": 3.3, "kinetic_energy_and_motion": "O 96%"}, {"frequency_cm-1": 373, "symmetry": "B3u", "allowed_in": "infrared", "gruneisen_parameter": 1.56, "slope_cm-1_per_GPa": 4.5, "kinetic_energy_and_motion": "O 95%"}, {"frequency_cm-1": 374, "symmetry": "B1g", "allowed_in": "Raman", "gruneisen_parameter": 1.83, "slope_cm-1_per_GPa": 5.3, "kinetic_energy_and_motion": "O 99%"}, {"frequency_cm-1": 379, "symmetry": "Ag", "allowed_in": "Raman", "gruneisen_parameter": 1.09, "slope_cm-1_per_GPa": 3.2, "kinetic_energy_and_motion": "O 92%"}, {"frequency_cm-1": 391, "symmetry": "B2g", "allowed_in": "Raman", "gruneisen_parameter": 1.08, "slope_cm-1_per_GPa": 3.3, "kinetic_energy_and_motion": "O 93%"}, {"frequency_cm-1": 394, "symmetry": "B1g", "allowed_in": "Raman", "gruneisen_parameter": 0.93, "slope_cm-1_per_GPa": 2.8, "kinetic_energy_and_motion": "O 97%"}, {"frequency_cm-1": 397, "symmetry": "Au", "allowed_in": "neither Raman nor infrared", "gruneisen_parameter": 0.88, "slope_cm-1_per_GPa": 2.7, "kinetic_energy_and_motion": "O 97%"}, {"frequency_cm-1": 430, "symmetry": "B2u", "allowed_in": "infrared", "gruneisen_parameter": 1.09, "slope_cm-1_per_GPa": 3.6, "kinetic_energy_and_motion": "O 99%"}, {"frequency_cm-1": 431, "symmetry": "B3g", "allowed_in": "Raman", "gruneisen_parameter": 1.07, "slope_cm-1_per_GPa": 3.6, "kinetic_energy_and_motion": "O 99%"}, {"frequency_cm-1": 446, "symmetry": "B3u", "allowed_in": "infrared", "gruneisen_parameter": 0.84, "slope_cm-1_per_GPa": 2.9, "kinetic_energy_and_motion": "O 94%"}, {"frequency_cm-1": 446, "symmetry": "Ag", "allowed_in": "Raman", "gruneisen_parameter": 0.86, "slope_cm-1_per_GPa": 3.0, "kinetic_energy_and_motion": "O 92%"}, {"frequency_cm-1": 452, "symmetry": "B1u", "allowed_in": "infrared", "gruneisen_parameter": 0.87, "slope_cm-1_per_GPa": 3.0, "kinetic_energy_and_motion": "O 95%"}, {"frequency_cm-1": 471, "symmetry": "B2g", "allowed_in": "Raman", "gruneisen_parameter": 1.26, "slope_cm-1_per_GPa": 4.6, "kinetic_energy_and_motion": "O 98%"}, {"frequency_cm-1": 472, "symmetry": "Ag", "allowed_in": "Raman", "gruneisen_parameter": 1.56, "slope_cm-1_per_GPa": 5.7, "kinetic_energy_and_motion": "O 97%"}, {"frequency_cm-1": 492, "symmetry": "B1u", "allowed_in": "infrared", "gruneisen_parameter": 1.04, "slope_cm-1_per_GPa": 4.0, "kinetic_energy_and_motion": "O 98%"}, {"frequency_cm-1": 500, "symmetry": "B2g", "allowed_in": "Raman", "gruneisen_parameter": 1.23, "slope_cm-1_per_GPa": 4.8, "kinetic_energy_and_motion": "O 95%"}, {"frequency_cm-1": 516, "symmetry": "B3u", "allowed_in": "infrared", "gruneisen_parameter": 1.09, "slope_cm-1_per_GPa": 4.4, "kinetic_energy_and_motion": "O 96%"}, {"frequency_cm-1": 550, "symmetry": "B1u", "allowed_in": "infrared", "gruneisen_parameter": 1.27, "slope_cm-1_per_GPa": 5.4, "kinetic_energy_and_motion": "O 97%; stretches Hf–O"}, {"frequency_cm-1": 550, "symmetry": "Ag", "allowed_in": "Raman", "gruneisen_parameter": 1.25, "slope_cm-1_per_GPa": 5.4, "kinetic_energy_and_motion": "O 97%; stretches Hf–O"}, {"frequency_cm-1": 587, "symmetry": "B3u", "allowed_in": "infrared", "gruneisen_parameter": 0.97, "slope_cm-1_per_GPa": 4.4, "kinetic_energy_and_motion": "O 94%; stretches Hf–O"}, {"frequency_cm-1": 607, "symmetry": "B2g", "allowed_in": "Raman", "gruneisen_parameter": 1.0, "slope_cm-1_per_GPa": 4.7, "kinetic_energy_and_motion": "O 92%; stretches Hf–O"}, {"frequency_cm-1": 614, "symmetry": "Ag", "allowed_in": "Raman", "gruneisen_parameter": 0.93, "slope_cm-1_per_GPa": 4.5, "kinetic_energy_and_motion": "O 92%; stretches Hf–O"}, {"frequency_cm-1": 646, "symmetry": "B3g", "allowed_in": "Raman", "gruneisen_parameter": 1.17, "slope_cm-1_per_GPa": 5.9, "kinetic_energy_and_motion": "O 97%; stretches Hf–O"}, {"frequency_cm-1": 646, "symmetry": "B2u", "allowed_in": "infrared", "gruneisen_parameter": 1.17, "slope_cm-1_per_GPa": 5.9, "kinetic_energy_and_motion": "O 97%; stretches Hf–O"}, {"frequency_cm-1": 648, "symmetry": "Au", "allowed_in": "neither Raman nor infrared", "gruneisen_parameter": 1.16, "slope_cm-1_per_GPa": 5.8, "kinetic_energy_and_motion": "O 97%; stretches Hf–O"}, {"frequency_cm-1": 648, "symmetry": "B1g", "allowed_in": "Raman", "gruneisen_parameter": 1.16, "slope_cm-1_per_GPa": 5.8, "kinetic_energy_and_motion": "O 97%; stretches Hf–O"}, {"frequency_cm-1": 658, "symmetry": "B3u", "allowed_in": "infrared", "gruneisen_parameter": 0.91, "slope_cm-1_per_GPa": 4.7, "kinetic_energy_and_motion": "O 94%; stretches Hf–O"}, {"frequency_cm-1": 678, "symmetry": "B2g", "allowed_in": "Raman", "gruneisen_parameter": 0.84, "slope_cm-1_per_GPa": 4.4, "kinetic_energy_and_motion": "O 94%; stretches Hf–O"}, {"frequency_cm-1": 683, "symmetry": "B1u", "allowed_in": "infrared", "gruneisen_parameter": 0.81, "slope_cm-1_per_GPa": 4.3, "kinetic_energy_and_motion": "O 98%; stretches Hf–O"}, {"frequency_cm-1": 735, "symmetry": "Ag", "allowed_in": "Raman", "gruneisen_parameter": 0.64, "slope_cm-1_per_GPa": 3.7, "kinetic_energy_and_motion": "O 99%; stretches Hf–O"}, {"frequency_cm-1": 737, "symmetry": "B2g", "allowed_in": "Raman", "gruneisen_parameter": 0.56, "slope_cm-1_per_GPa": 3.2, "kinetic_energy_and_motion": "O 96%; stretches Hf–O"}, {"frequency_cm-1": 740, "symmetry": "B3u", "allowed_in": "infrared", "gruneisen_parameter": 0.62, "slope_cm-1_per_GPa": 3.6, "kinetic_energy_and_motion": "O 97%; stretches Hf–O"}, {"frequency_cm-1": 747, "symmetry": "B1u", "allowed_in": "infrared", "gruneisen_parameter": 0.56, "slope_cm-1_per_GPa": 3.2, "kinetic_energy_and_motion": "O 94%; stretches Hf–O"}], "bulk_modulus_GPa": 129, "percent_change_of_axes_for_1_percent_of_volume": {"a": 0.39, "b": 0.27, "c": 0.34}}, "ground_state": {"method": "r²SCAN", "program": "dft", "energy_above_hull_meV_per_atom": 49, "magnetic_order": "antiferromagnetic", "kind_of_order_is_decided_in_this_method": false}, "notes_on_the_results": {"notes": ["A separate calculation of its harmonic spectrum, by frozen waves, found no imaginary mode at its own wavevectors.", "The remaining notes are on the crystal's structure and ground state.", "The magnetic order is undecided, since the lowest states are too close to rank with confidence."]}, "run_times": {"this_property": ["r²SCAN relaxation in a fixed cell, 6 runs (32 atoms, 90 k-points, spin-polarised): from 1.9 min (3 steps) to 4.2 min (6 steps) on 16 vCPUs (AMD EPYC), summing to 17 min.", "r²SCAN finite-difference Γ-point phonons with their ground state, 3 runs (32 atoms, 20 k-points, spin-polarised): 20 to 23 min each on 16 vCPUs (AMD EPYC), summing to 65 min.", "Together these used 22 vCPU-hours."]}}